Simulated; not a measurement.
{"formula": "YAgAu2", "space_group": "Pmmn", "property": "plasma frequency and Fermi velocity", "method": {"name": "r²SCAN", "program": "The DFT code and BoltzTraP2 26.3.1", "known_error": "In our tests on 28 metals, its plasma frequencies missed the measured ones by 13% in the median and were mostly too high, most of all in the magnets Fe and FeSn, at 1.7 and 2.6 times the measured."}, "notes": ["BoltzTraP2 interpolated the bands from 1463 irreducible k-points. The sums over the Fermi surface are at 300 K, without spin–orbit coupling. The plasma frequency is Drude's, unscreened. All electrons are taken to have one mean free path λ, which isn't calculated. Correlations that make electrons heavier are left out."], "values": {"plasma_frequency_eV": 5.1, "rms_fermi_velocity_1e5_m_per_s": 7.05, "resistivity_times_mean_free_path_1e-16_ohm_m2": 14.4, "lowest_plasma_frequency_eV": 4.58, "highest_plasma_frequency_eV": 5.41, "resistivity_times_mean_free_path_along_best_axis_1e-16_ohm_m2": 12.8, "resistivity_times_mean_free_path_along_worst_axis_1e-16_ohm_m2": 18.4}, "structure": {"origin_choice": 2, "cell": {"a": 4.949, "b": 6.436, "c": 5.025}, "sites": [["Y", "2a", 0.25, 0.25, 0.1778], ["Ag", "2b", 0.25, 0.75, 0.198], ["Au", "4e", 0.25, 0.5058, 0.6832]], "relaxed_in": "r²SCAN", "starting_structure": "a calculated one from the Open Quantum Materials Database"}, "ground_state": {"method": "r²SCAN", "program": "dft", "energy_above_hull_meV_per_atom": 39, "magnetic_order": "none"}, "notes_on_the_results": {"notes": ["The plasma frequency is 5.41 eV along a, 5.27 along b and 4.58 along c, with a root mean square of 5.10. On their own k-mesh, these sums have 0.40 states per eV and atom at the Fermi level.", "The resistivity times λ is 12.8 × 10⁻¹⁶ Ω m² along a, 13.2 along b and 18.4 along c, with a harmonic mean of 14.4."]}, "run_times": {"this_property": ["r²SCAN single point with band energies (8 atoms, 256 k-points, bands at 96 k-points): 20 s on 4 vCPUs (AMD EPYC).", "r²SCAN single point with band energies, 7 runs (8 atoms, 256 k-points): from 12 s (bands at 240 k-points) to 21 s (bands at 320 k-points) on 16 vCPUs (AMD EPYC), summing to 1.9 min.", "BoltzTraP2, band interpolation and Boltzmann transport, 4 runs (8 atoms, 6 bands): from 9 s (96 irreducible k-points) to 16 s (1,463 irreducible k-points) on 4 vCPUs (AMD EPYC), summing to 44 s.", "Together these used 35 vCPU-minutes."]}}